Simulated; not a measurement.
{"series": "One layer on GaSe, parallel, on a common lattice", "what_changes": "the upper layer", "about": "These values are gathered from the members' own records, and the series may have further members that aren't given here. A pair of members is compared in the methods that have both. The methods disagree on it if two put it in opposite orders, each by more than any stated margin, and it's otherwise too close to tell if one is within that margin. Signs are counted likewise. A percentage is null where the mean size is within the margin. Agreement between methods doesn't show that they're right.", "quantities": [{"quantity": "the size of the change in the potential's step between the two hollow stackings, in mV", "methods_and_checks": ["Plane-wave PAW DFT in VASP, for free-standing layers with static nuclei, each in its method's own structure. Any values in HSE06 or the RPA are instead single points on the r²SCAN+rVV10 structures. Each layer's type of structure is assumed, and it may never have been made in that form. r²SCAN+rVV10's steps are 10% off measured ones in bilayers and 20% in thicker stacks, for BN and dichalcogenides. It puts MoS₂'s above those of WS₂, MoSe₂ and WSe₂, where the one study of all four puts it lowest. Barriers, binding energies and gaps weren't checked against measurements, and the one wall's width that was is 51% too large. "], "members": [{"member": "CdCl₂", "r²SCAN+rVV10": 4.7, "LDA": 9.5, "HSE06-D3(BJ)": 5.9}, {"member": "CdI₂-type ZnBr₂", "note": "Its own record lists a doubt.", "r²SCAN+rVV10": 18.0, "LDA": 37.6, "HSE06-D3(BJ)": 15.3}, {"member": "GaSe", "r²SCAN+rVV10": 35.4, "LDA": 61.7, "HSE06-D3(BJ)": 31.3}, {"member": "GaSe-type AlSe", "r²SCAN+rVV10": 14.9, "LDA": 31.5, "HSE06-D3(BJ)": 13.0}, {"member": "GaSe-type GaInS₂ (S–Ga–In–S from the bottom)", "r²SCAN+rVV10": 16.7, "LDA": 44.6, "HSE06-D3(BJ)": 10.0}, {"member": "GaSe-type GaInS₂ (S–In–Ga–S from the bottom)", "r²SCAN+rVV10": 10.3, "LDA": 32.9, "HSE06-D3(BJ)": 8.3}, {"member": "GaSe-type Ga₂SSe (Se–Ga–Ga–S from the bottom)", "r²SCAN+rVV10": 35.6, "LDA": 60.6, "HSE06-D3(BJ)": 32.4}, {"member": "GaSe-type Ga₂SSe (S–Ga–Ga–Se from the bottom)", "r²SCAN+rVV10": 18.7, "LDA": 43.3, "HSE06-D3(BJ)": 12.5}, {"member": "HfSSe (Se–Hf–S from the bottom)", "r²SCAN+rVV10": 82.7, "LDA": 138.4, "HSE06-D3(BJ)": 71.3}, {"member": "HfSSe (S–Hf–Se from the bottom)", "r²SCAN+rVV10": 29.9, "LDA": 63.4, "HSE06-D3(BJ)": 20.2}, {"member": "HfSe₂", "r²SCAN+rVV10": 79.5, "LDA": 136.6, "HSE06-D3(BJ)": 67.5}, {"member": "MgBr₂", "r²SCAN+rVV10": 5.8, "LDA": 20.5, "HSE06-D3(BJ)": 5.0}, {"member": "PtSe₂", "r²SCAN+rVV10": 104.2, "LDA": 166.7, "HSE06-D3(BJ)": 97.4}, {"member": "SnSSe (Se–Sn–S from the bottom)", "r²SCAN+rVV10": 44.6, "LDA": 79.1, "HSE06-D3(BJ)": 39.2}, {"member": "SnSSe (S–Sn–Se from the bottom)", "r²SCAN+rVV10": 67.7, "LDA": 125.8, "HSE06-D3(BJ)": 52.2}, {"member": "SnSe₂", "r²SCAN+rVV10": 53.9, "LDA": 93.2, "HSE06-D3(BJ)": 46.3}, {"member": "SnS₂", "r²SCAN+rVV10": 58.1, "LDA": 109.5, "HSE06-D3(BJ)": 46.4}, {"member": "ZrSSe (Se–Zr–S from the bottom)", "r²SCAN+rVV10": 95.1, "LDA": 160.7, "HSE06-D3(BJ)": 82.4}, {"member": "ZrSSe (S–Zr–Se from the bottom)", "r²SCAN+rVV10": 35.4, "LDA": 74.5, "HSE06-D3(BJ)": 23.4}, {"member": "ZrSe₂", "r²SCAN+rVV10": 92.3, "LDA": 158.2, "HSE06-D3(BJ)": 79.6}, {"member": "ZrS₂", "r²SCAN+rVV10": 50.8, "LDA": 95.5, "HSE06-D3(BJ)": 38.3}]}, {"quantity": "the barrier to sliding out of the lower hollow, in meV per cell"}, {"quantity": "the binding energy, in meV/Å²"}, {"quantity": "the spacing in the lower hollow, in Å", "methods_and_checks": ["Plane-wave PAW DFT in VASP, for free-standing layers with static nuclei, each in its method's own structure. Any values in HSE06 or the RPA are instead single points on the r²SCAN+rVV10 structures. Each layer's type of structure is assumed, and it may never have been made in that form. r²SCAN+rVV10's steps are 10% off measured ones in bilayers and 20% in thicker stacks, for BN and dichalcogenides. It puts MoS₂'s above those of WS₂, MoSe₂ and WSe₂, where the one study of all four puts it lowest. Barriers, binding energies and gaps weren't checked against measurements, and the one wall's width that was is 51% too large. "], "members": [{"member": "CdCl₂", "r²SCAN+rVV10": 3.158, "LDA": 2.989}, {"member": "CdI₂-type ZnBr₂", "note": "Its own record lists a doubt.", "r²SCAN+rVV10": 3.321, "LDA": 3.146}, {"member": "GaSe", "r²SCAN+rVV10": 3.304, "LDA": 3.098}, {"member": "GaSe-type AlSe", "r²SCAN+rVV10": 3.342, "LDA": 3.136}, {"member": "GaSe-type GaInS₂ (S–Ga–In–S from the bottom)", "r²SCAN+rVV10": 3.212, "LDA": 3.003}, {"member": "GaSe-type GaInS₂ (S–In–Ga–S from the bottom)", "r²SCAN+rVV10": 3.187, "LDA": 2.969}, {"member": "GaSe-type Ga₂SSe (Se–Ga–Ga–S from the bottom)", "r²SCAN+rVV10": 3.32, "LDA": 3.122}, {"member": "GaSe-type Ga₂SSe (S–Ga–Ga–Se from the bottom)", "r²SCAN+rVV10": 3.225, "LDA": 3.03}, {"member": "HfSSe (Se–Hf–S from the bottom)", "r²SCAN+rVV10": 3.228, "LDA": 2.994}, {"member": "HfSSe (S–Hf–Se from the bottom)", "r²SCAN+rVV10": 3.177, "LDA": 2.972}, {"member": "HfSe₂", "r²SCAN+rVV10": 3.213, "LDA": 2.988}, {"member": "MgBr₂", "r²SCAN+rVV10": 3.331, "LDA": 3.165}, {"member": "PtSe₂", "r²SCAN+rVV10": 3.179, "LDA": 2.926}, {"member": "SnSSe (Se–Sn–S from the bottom)", "r²SCAN+rVV10": 3.265, "LDA": 3.03}, {"member": "SnSSe (S–Sn–Se from the bottom)", "r²SCAN+rVV10": 3.146, "LDA": 2.894}, {"member": "SnSe₂", "r²SCAN+rVV10": 3.244, "LDA": 3.004}, {"member": "SnS₂", "r²SCAN+rVV10": 3.174, "LDA": 2.927}, {"member": "ZrSSe (Se–Zr–S from the bottom)", "r²SCAN+rVV10": 3.196, "LDA": 2.954}, {"member": "ZrSSe (S–Zr–Se from the bottom)", "r²SCAN+rVV10": 3.151, "LDA": 2.94}, {"member": "ZrSe₂", "r²SCAN+rVV10": 3.185, "LDA": 2.95}, {"member": "ZrS₂", "r²SCAN+rVV10": 3.152, "LDA": 2.929}], "agreement": {"margin": 0.005, "all methods": {"on_each_member's_sign": {"agree": 21, "disagree": 0}, "on_each_pair's_order": {"agree": 177, "disagree": 18, "too_close_to_tell": 15}}, "LDA against r²SCAN+rVV10": {"on_each_member's_sign": {"agree": 21, "disagree": 0}, "on_each_pair's_order": {"agree": 178, "disagree": 15, "too_close_to_tell": 17}, "mean_difference": -0.216, "mean_absolute_difference_as_percent_of_the_mean_size": 6.7, "mean_absolute_difference_in_changes_between_members_as_percent_of_their_mean_size": 40.8}}}, {"quantity": "the gap in the hollow that is lower in r²SCAN+rVV10, in eV", "methods_and_checks": ["Plane-wave PAW DFT in VASP, for free-standing layers with static nuclei, each in its method's own structure. Any values in HSE06 or the RPA are instead single points on the r²SCAN+rVV10 structures. Each layer's type of structure is assumed, and it may never have been made in that form. r²SCAN+rVV10's steps are 10% off measured ones in bilayers and 20% in thicker stacks, for BN and dichalcogenides. It puts MoS₂'s above those of WS₂, MoSe₂ and WSe₂, where the one study of all four puts it lowest. Barriers, binding energies and gaps weren't checked against measurements, and the one wall's width that was is 51% too large. "], "members": [{"member": "CdCl₂", "r²SCAN+rVV10": 2.208, "LDA": 1.79, "HSE06": 2.651}, {"member": "CdI₂-type ZnBr₂", "note": "Its own record lists a doubt.", "r²SCAN+rVV10": 2.441, "LDA": 2.021, "HSE06": 2.918}, {"member": "GaSe", "r²SCAN+rVV10": 2.048, "LDA": 1.576, "HSE06": 2.464}, {"member": "GaSe-type AlSe", "r²SCAN+rVV10": 1.903, "LDA": 1.453, "HSE06": 2.29}, {"member": "GaSe-type GaInS₂ (S–Ga–In–S from the bottom)", "r²SCAN+rVV10": 1.808, "LDA": 1.429, "HSE06": 2.259}, {"member": "GaSe-type GaInS₂ (S–In–Ga–S from the bottom)", "r²SCAN+rVV10": 1.552, "LDA": 1.19, "HSE06": 1.966}, {"member": "GaSe-type Ga₂SSe (Se–Ga–Ga–S from the bottom)", "r²SCAN+rVV10": 2.128, "LDA": 1.665, "HSE06": 2.57}, {"member": "GaSe-type Ga₂SSe (S–Ga–Ga–Se from the bottom)", "r²SCAN+rVV10": 2.029, "LDA": 1.604, "HSE06": 2.483}, {"member": "HfSSe (Se–Hf–S from the bottom)", "r²SCAN+rVV10": 1.017, "LDA": 0.624, "HSE06": 1.428}, {"member": "HfSSe (S–Hf–Se from the bottom)", "r²SCAN+rVV10": 1.071, "LDA": 0.643, "HSE06": 1.483}, {"member": "HfSe₂", "r²SCAN+rVV10": 0.934, "LDA": 0.344, "HSE06": 1.283}, {"member": "MgBr₂", "r²SCAN+rVV10": 2.36, "LDA": 2.006, "HSE06": 2.789}, {"member": "PtSe₂", "r²SCAN+rVV10": 1.329, "LDA": 1.031, "HSE06": 1.74}, {"member": "SnSSe (Se–Sn–S from the bottom)", "r²SCAN+rVV10": 0.929, "LDA": 0.625, "HSE06": 1.37}, {"member": "SnSSe (S–Sn–Se from the bottom)", "r²SCAN+rVV10": 0.698, "LDA": 0.454, "HSE06": 1.113}, {"member": "SnSe₂", "r²SCAN+rVV10": 0.783, "LDA": 0.493, "HSE06": 1.185}, {"member": "SnS₂", "r²SCAN+rVV10": 0.887, "LDA": 0.618, "HSE06": 1.347}, {"member": "ZrSSe (Se–Zr–S from the bottom)", "r²SCAN+rVV10": 0.811, "LDA": 0.484, "HSE06": 1.22}, {"member": "ZrSSe (S–Zr–Se from the bottom)", "r²SCAN+rVV10": 0.864, "LDA": 0.547, "HSE06": 1.274}, {"member": "ZrSe₂", "r²SCAN+rVV10": 0.755, "LDA": 0.23, "HSE06": 1.107}, {"member": "ZrS₂", "r²SCAN+rVV10": 0.826, "LDA": 0.516, "HSE06": 1.252}]}]}